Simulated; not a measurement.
{"series": "On bare wurtzite ZnO(10-10), one Zn atom takes one acac after another", "what_changes": "their number", "about": "These values are gathered from the members' own records, and the series may have further members that aren't given here. A pair of members is compared in the methods that have both. The methods disagree on it if two put it in opposite orders, each by more than any stated margin, and it's otherwise too close to tell if one is within that margin. Signs are counted likewise. A percentage is null where the mean size is within the margin. Agreement between methods doesn't show that they're right.", "quantities": [{"quantity": "the energy to take up the last ligand from its acid, in eV", "methods_and_checks": ["A model of a step in thermal atomic layer etching. Materials and reagents are varied systematically, so this pair needn't be a known or workable etch. Each value is the energy of its equation's right side less the left, so a large positive one is a very unfavourable step. What isn't in square brackets is a gas. Each gas is the one written molecule, though some would condense or form dimers, as those of Al and Ga do strongly. Plane-wave PAW DFT, with no zero-point terms. Learned potentials proposed the structures, r²SCAN+rVV10 converged them, and any other method is a single point on those. RPBE has no dispersion term, so can put a state that dispersion binds, as it does a large adsorbed molecule, far too high. This sort missed our check against whether acetylacetone etches oxide powders continuously, a little or not at all, which tests only an order. Over 9 cases, the energy of an atom's whole removal from one flat face in r²SCAN+rVV10 put 7 of 20 like pairs (35%) in the measured order, where the mark was 75% and chance gives 50%. So these energies alone don't tell which oxides an acid etches. No other acid was tested. Split afterwards, 4 of 6 pairs of one valence were right, but only 3 of the other 14. The likely reason is that these energies lack the entropy of the gas that is used up, and so favour a metal that takes more ligands. With two or more ligands on the atom, one search alone can miss a far lower form. "], "members": [{"member": "1", "note": "[surface] + Hacac → [Zn with 1 acac, 1 H]. acac is acetylacetonate.", "r²SCAN+rVV10": -2.41, "HSE06-D3(BJ)": -2.34, "rev-vdW-DF2": -2.06, "RPBE": -1.08, "ωB97M-V": -2.51}, {"member": "2", "note": "[Zn with 1 acac, 1 H] + Hacac → [Zn with 2 acac, 2 H]. With 2 acac, the Zn atom has moved 4.4 Å from its site, and is already partly removed. acac is acetylacetonate. By a learned potential, the surface with 2 acac on its Zn atom and 2 H on its O atoms is metastable by about 0.7 eV. Its own record lists a doubt.", "r²SCAN+rVV10": -1.7, "HSE06-D3(BJ)": -1.67, "rev-vdW-DF2": -1.35, "RPBE": -0.12, "ωB97M-V": -1.83}], "agreement": {"margin": 0.03, "all methods but RPBE": {"on_each_member's_sign": {"agree": 2, "disagree": 0}, "on_each_pair's_order": {"agree": 1, "disagree": 0}}, "all methods": {"on_each_member's_sign": {"agree": 2, "disagree": 0}, "on_each_pair's_order": {"agree": 1, "disagree": 0}}, "HSE06-D3(BJ) against r²SCAN+rVV10": {"on_each_member's_sign": {"agree": 2, "disagree": 0}, "on_each_pair's_order": {"agree": 1, "disagree": 0}, "mean_difference": 0.05, "mean_absolute_difference_as_percent_of_the_mean_size": 2.4, "mean_absolute_difference_in_changes_between_members_as_percent_of_their_mean_size": 5.6}, "rev-vdW-DF2 against r²SCAN+rVV10": {"on_each_member's_sign": {"agree": 2, "disagree": 0}, "on_each_pair's_order": {"agree": 1, "disagree": 0}, "mean_difference": 0.35, "mean_absolute_difference_as_percent_of_the_mean_size": 17.0, "mean_absolute_difference_in_changes_between_members_as_percent_of_their_mean_size": 0.0}, "ωB97M-V against r²SCAN+rVV10": {"on_each_member's_sign": {"agree": 2, "disagree": 0}, "on_each_pair's_order": {"agree": 1, "disagree": 0}, "mean_difference": -0.115, "mean_absolute_difference_as_percent_of_the_mean_size": 5.6, "mean_absolute_difference_in_changes_between_members_as_percent_of_their_mean_size": 4.2}, "RPBE against r²SCAN+rVV10": {"on_each_member's_sign": {"agree": 2, "disagree": 0}, "on_each_pair's_order": {"agree": 1, "disagree": 0}, "mean_difference": 1.46, "mean_absolute_difference_as_percent_of_the_mean_size": 70.8, "mean_absolute_difference_in_changes_between_members_as_percent_of_their_mean_size": 35.2}}}]}